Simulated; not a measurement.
{"formula": "TaIrZn2", "space_group": "Pmmn", "property": "electric field gradients and quadrupole couplings", "method": {"name": "r²SCAN", "program": "dft", "known_error": "These runs use's own PAW data, which differ from the ground state's."}, "notes": ["The gradients are for atoms at rest. Vzz is the tensor's principal value of largest size. A coupling is the size of eQVzz/h, for the isotope's tabulated quadrupole moment Q (Stone, IAEA, INDC(NDS)-0833, 2021).", "Spin–orbit coupling is left out, which can move the gradients at and beside Ta and Ir. In our tests it moved some heavy elements' by next to nothing, and Bi's in Bi₂Se₃ by over half."], "caution": "Some of these results are doubtful; see the notes after them.", "values": {"sites": {"Ta": {"Vzz_1e21_V_per_m2": 18.7, "asymmetry": 0.7, "isotope": "181Ta", "quadrupole_coupling_size_MHz": 1434, "highest_NQR_line_MHz": 291}, "Ir": {"Vzz_1e21_V_per_m2": -20.9, "asymmetry": 0.32, "Vzz_axis": "along b", "isotope": "191Ir", "quadrupole_coupling_size_MHz": 412, "highest_NQR_line_MHz": 209}, "Zn": {"Vzz_1e21_V_per_m2": 6.7, "asymmetry": 0.58, "isotope": "67Zn", "quadrupole_coupling_size_MHz": 19.8, "highest_NQR_line_MHz": 5.6}}}, "structure": {"origin_choice": 2, "cell": {"a": 4.253, "b": 5.362, "c": 5.355}, "sites": [["Ta", "2a", 0.25, 0.25, 0.0717], ["Ir", "2b", 0.25, 0.75, 0.1987], ["Zn", "4e", 0.25, 0.5089, 0.6291]], "relaxed_in": "r²SCAN", "starting_structure": "a calculated one from the Alexandria database"}, "ground_state": {"method": "r²SCAN", "program": "dft", "energy_above_hull_meV_per_atom": 54, "magnetic_order": "none"}, "notes_on_the_results": {"notes": ["By Löwdin's projections in the DFT code, Ir's d orbitals hold 8.11 electrons, and dxy + dx²−y² − (dxz + dyz)/2 − dz² is 0.00, with z along the axis of Vzz. These counts move charge from anions to cations, so they compare only between sites with like neighbours, and to about 0.03 electron. A positive imbalance makes Vzz more positive, but uneven p orbitals, which aren't counted, often outweigh it.", "The gradient at Ir is less sure than the known error says.", "At Ta and Zn, a coarser mesh of k-points may change the gradient by up to a quarter, or by 0.04 × 10²¹ V/m² where it is small."]}, "run_times": {"this_property": ["r²SCAN single point with electric field gradients (8 atoms, 3,146 k-points): 6.8 min on 4 vCPUs (Intel Xeon).", "r²SCAN single point with electric field gradients on a coarser k-mesh as a check (8 atoms, 1,440 k-points): 40 s on 4 vCPUs (Intel Xeon).", "r²SCAN single point (8 atoms, 756 k-points): 31 s on 4 vCPUs (AMD EPYC).", "Together these used 32 vCPU-minutes."]}}